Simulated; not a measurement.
{"formula": "GaS", "space_group": "P6_3/mmc", "property": "relaxed structure and ground state", "method": {"name": "optB86b-vdW", "program": "VASP 6.6.1", "in_general": "The crystal is relaxed with density functional theory in VASP, a plane-wave PAW code, using optB86b-vdW, a nonlocal van der Waals functional, with spin. DFT starts from a learned potential's guess (PET-MAD or PET-OMat) where that lies near the starting structure, and from the starting structure too where the guess goes far. A few collinear magnetic orders are tried wherever a moment survives, and the relaxation keeps the starting symmetry unless such an order lowers it. All this is at 0 K, for perfectly ordered crystals, without zero-point energy, spin–orbit coupling or a Hubbard U. VASP gives the energies, forces and stresses, and our own optimiser moves the atoms and the cell, with the stress corrected for the finite cutoff."}, "structure": {"cell": {"a": 3.603, "c": 15.567}, "sites": [["Ga", "4f", "1/3", "2/3", 0.1712], ["S", "4f", "1/3", "2/3", 0.601]], "relaxed_in": "optB86b-vdW", "starting_structure": "a measured one from the Crystallography Open Database", "before_relaxation": {"space_group": "P6_3/mmc", "cell": {"a": 3.585, "c": 15.5}, "sites": [["Ga", "4f", "1/3", "2/3", 0.17], ["S", "4f", "1/3", "2/3", 0.6]]}}, "values": {"volume_Å3_per_atom": 21.88, "density_g_per_cm3": 3.86, "formation_energy_eV_per_atom": -0.681, "band_gap_eV": 1.57, "least_direct_gap_eV": 1.57, "magnetic_order": "none"}, "measured": ["Measured at an unlisted temperature: a = 3.585 Å and c = 15.500 Å (Wyckoff, Crystal Structures, volume 1, 1963; COD 9008966). The relaxed volume is 1.4% larger. In the measured cell, the relaxed fractional coordinates put every atom within 0.02 Å of its measured place."], "notes_on_the_results": {"notes": ["Relaxed GaS: space group P6_3/mmc, 8 atoms in the primitive cell, 21.88 Å³ per atom, 3.86 g/cm³", "Neighbours: Ga has 3 S at 2.35 Å and 1 Ga at 2.45 Å [GaS₃, with angles of 100°]. S has 3 Ga at 2.35 Å.", "The strongest bonds, judged by their lengths, form layers, and the shortest contact between those is S–S at 3.77 Å.", "Formation energy: −0.681 eV per atom, from α-Ga (space group Cmce) and orthorhombic S₈ (space group Fddd).", "Magnetism: no moments survive from a start with parallel spins.", "Band gap (optB86b-vdW): 1.57 eV, direct, at Γ."]}, "run_times": {"this_calculation": ["VASP, optB86b-vdW single point (8 atoms, 50 k-points, spin-polarised, light settings): 36 s on 16 vCPUs (AMD EPYC).", "The learned potential PET-OMat, finite-difference Hessian to precondition DFT's relaxation, 2 runs (8 atoms): 8 to 10 s each on 4 vCPUs (AMD EPYC).", "VASP, optB86b-vdW relaxation, 2 runs (8 atoms): 78 s (128 k-points, 3 steps) and 85 s (50 k-points, 4 steps) on 16 vCPUs (AMD EPYC).", "VASP, optB86b-vdW single point with band energies (8 atoms, 98 k-points, bands at 60 k-points): 44 s on 16 vCPUs (AMD EPYC).", "Together these used 66 vCPU-minutes."]}}